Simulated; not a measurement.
{"formula": "Cu(NO3)2", "space_group": "P-1", "property": "Bader charges", "method": {"name": "r²SCAN+U+rVV10 (U = 3 eV on Cu), with Bader's analysis of the density", "program": "our DFT code", "known_error": "In our tests on over 100 crystals, our DFT code's and VASP's mean charges of an element differed by 0.01 e in the median, and by about 0.3 e at most, in perchlorates, where our DFT code's match a calculation with all the electrons."}, "notes": ["Sites are numbered by element in the order of the structure's list, and are given only where an element's atoms differ by 0.05 e or more.", "A Bader charge is not an oxidation state: in a salt it's usually smaller, and in an alloy it also counts how the atoms share the space.", "Our own script averages the atoms' charges, and gives any maximum of the density on a bond between two like atoms of a non-metal or metalloid to those atoms.", "The remaining notes are on the crystal's structure and ground state.", "In our tests on ten oxides and oxychlorides of divalent Cu, the gap in r²SCAN with a U missed measured ones by 0.4 eV on average, and was from 1.0 too narrow to 0.4 too wide.", "r²SCAN+U+rVV10 can choose the wrong magnetic order, or give one to a crystal that really has none."], "caution": "The crystal's structure or ground state is in some doubt; see the notes after the results.", "values": {"mean_charges_e": {"Cu": 1.34, "N": 0.92, "O": -0.53}, "charges_of_unlike_sites_e": {"O1": -0.55, "O2": -0.49, "O3": -0.55}, "mean_basin_volumes_Å3": {"Cu": 9.2, "N": 5.3, "O": 12.4}}, "structure": {"cell": {"a": 4.533, "b": 4.754, "c": 4.948, "alpha": 93.4, "beta": 90.54, "gamma": 117.91}, "sites": [["Cu", "1a", 0, 0, 0], ["N", "2i", 0.3401, 0.6726, 0.7631], ["O", "2i", 0.0659, 0.6823, 0.766], ["O", "2i", 0.3412, 0.415, 0.7476], ["O", "2i", 0.3917, 0.066, 0.2295]], "relaxed_in": "r²SCAN+U+rVV10 (U = 3 eV on Cu)", "starting_structure": "a calculated one from the Alexandria database"}, "ground_state": {"method": "r²SCAN+U+rVV10", "program": "our DFT code", "energy_above_hull_meV_per_atom": 8, "magnetic_order": "ferromagnetic", "kind_of_order_is_decided_in_this_method": false}, "notes_on_the_results": {"notes": ["The remaining notes are on the crystal's structure and ground state.", "The crystal lies 8 meV per atom above another structure of this formula, one from the Materials Project in space group Pmn2_1.", "The magnetic order is undecided, since the lowest states are too close to rank with confidence.", "The gap depends on the order: in r²SCAN+U+rVV10 and on the same k-points, another state, with opposed spins and no net moment, has a gap that is 0.10 eV wider."]}, "run_times": {"this_property": ["Our DFT code, r²SCAN+U+rVV10 single point with Bader charges (9 atoms, 448 k-points, spin-polarised): 33 s on 16 vCPUs (AMD EPYC)."]}}